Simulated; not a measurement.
{"material": "amorphous SiO₂/largely crystalline HfO₂ with an oxide layer of 75% Ta and 25% Sn", "family": "dipole layers between amorphous silica and largely crystalline hafnia", "design": {"dopant": "Ta", "codopant": "Sn", "share": 25}, "added_cations_1e14_per_cm2": {"Sn": 1.81, "Ta": 5.44}, "method": "Learned potentials made this structure. NEP89 quenched the two films, and PET-MAD relaxed them, and then, with every mass set to 25 u, melted the middle of the stack at 5000 K, held it at 3200 K for 4.5 ps, cooled it to 1400 K in 9 ps and then to 100 K, and relaxed it. r²SCAN at 500 eV (PAW, Γ point, dipole correction) then relaxed it for up to 12 steps, towards 0.12 eV/Å. Atoms tagged 0 stayed where the potentials put them, and those tagged 2 moved as one body. The undoped stacks' and crystalline oxides' values were calculated beforehand in the DFT code, with the same PAW files. A threshold shift is the vacuum step of a blank, which is the same stack with a layer of HfO₂, less this stack's.", "check_against_measurements": "This method missed its check: for six elements, differences between mean shifts were 0.32 V off, where 0.25 was allowed and predicting no change gives 0.44. That supports a large change's direction, and not its size. The other quantities are unchecked. No measured shift was compared for Sn.", "limits": "There is no silicon channel, gate metal or fixed charge, and the layer was put at the interface by hand. The potentials have no explicit long-range electrostatics. PET-MAD's energies favour large dipoles more than r²SCAN's do, so it probably exaggerates differences between layers. The slab's free faces can set its gap. The melt's height is fixed by an assumed volume for each oxide, which the added thickness mostly repeats.", "note": "This is one small glass. Its step scatters from glass to glass by 0.6 to 1.2 V, depending on the layer, so only the mean of many is a prediction. A state's shares are as the DFT code divides it among the atoms, and another division would give other shares.", "zero_of_the_shifts": "The blank only adds HfO₂ to HfO₂, which should shift nothing, yet its vacuum step lies 0.26 ± 0.05 V from that of the stack with no layer, for an unknown cause. So the zero of these shifts is unsure by about that much, and those from the blank were mostly more negative than the measured ones. This layer's mean shift is negative from the blank and positive from the stack with no layer, so the calculation doesn't show which way it moves a threshold.", "threshold_shift_of_all_cells_V": {"mean": -0.155, "standard_error": 0.073, "cells": 118, "mean_from_the_stack_with_no_layer": 0.145}, "left_out_of_the_mean_because": "the gap was under 0.2 eV", "r2SCAN": {"vacuum_step_hafnia_less_silica_eV": -1.099, "slab_gap_eV": 0.037, "highest_filled_state_shares": {"O": 0.69, "Si": 0.02, "Hf": 0.0, "Ta": 0.02, "Sn": 0.26}, "lowest_empty_state_shares": {"O": 0.96, "Si": 0.0, "Hf": 0.03, "Ta": 0.0, "Sn": 0.01}, "threshold_shift_V": 0.365, "largest_force_left_eV_per_angstrom": 0.11, "dopants": {"Sn": {"effective_coordination_number": 3.34, "oxygen_bond_angstrom": 2.001, "share_of_its_oxygens_on_Si": 0.29, "share_of_its_oxygens_on_Hf": 0.14}, "Ta": {"effective_coordination_number": 4.65, "oxygen_bond_angstrom": 1.91, "share_of_its_oxygens_on_Si": 0.38, "share_of_its_oxygens_on_Hf": 0.48}}, "Si_O_Si_bridges": 41, "oxygens_on_one_Si": 14, "O_O_bonds": 0}, "structure_from_the_learned_potentials": {"cell_angstrom": [10.5, 10.5, 30.0], "elements": "O O Si O O O O O O O Si O O O Si Si O O Si Si O O Si Si O O Si O Si Si O Si Si Si Si Si O Si Si O Si O Si O O O O O Si O O O O O O Si O O O O O O O Si O O Si O O O O O O Hf Hf Hf O O O Hf O O O O O Hf O O O Hf Hf Hf O O O Hf O O O O O Hf O O O O O O O Hf O O O O Hf O Hf O O Hf Hf O O O Hf O O O O O Hf O Hf Hf Hf Hf O Hf O O O Hf O Hf O Ta Sn O O Ta O O Ta O O Ta O Sn O O Ta O O Ta O O O O O O O", "tags": "101000101101001011110110100000111000111111111010111100001000001000010111221122212111221111121222212112122121221211111212211122222221111211122221111111111111111111111111111", "positions_angstrom": [[8.279, 4.789, 10.53], [10.096, 2.97, 6.278], [1.141, 9.601, 11.432], [10.276, 7.886, 8.401], [8.275, 9.634, 7.758], [0.673, 5.413, 7.519], [6.46, 2.904, 10.377], [6.567, 9.819, 5.613], [1.276, 6.417, 9.948], [1.776, 0.377, 12.223], [7.968, 6.648, 6.627], [9.388, 6.508, 12.171], [10.433, 0.871, 7.822], [6.603, 4.826, 8.619], [4.51, 5.792, 12.117], [10.237, 1.318, 6.268], [3.957, 1.132, 13.714], [7.685, 4.378, 13.154], [9.372, 0.414, 15.646], [1.846, 5.112, 10.698], [8.426, 7.992, 5.771], [2.77, 4.215, 9.714], [5.182, 5.618, 15.046], [3.906, 7.888, 8.177], [8.847, 6.204, 14.705], [9.047, 0.356, 5.643], [1.273, 0.52, 8.653], [5.052, 3.951, 6.797], [8.095, 9.594, 6.145], [8.754, 8.41, 8.709], [4.942, 5.122, 13.506], [3.852, 8.573, 11.248], [3.121, 2.658, 9.85], [2.573, 0.771, 6.113], [4.541, 2.48, 7.248], [5.128, 10.182, 6.278], [2.262, 8.439, 11.522], [9.024, 5.377, 13.321], [8.977, 8.078, 11.902], [5.687, 1.666, 16.21], [6.7, 4.456, 10.189], [4.608, 7.432, 12.09], [3.353, 0.833, 12.296], [2.9, 5.47, 11.875], [3.525, 2.135, 11.32], [2.347, 10.496, 7.549], [5.367, 4.407, 16.133], [4.578, 6.407, 8.028], [9.558, 3.8, 10.315], [6.308, 6.752, 15.065], [5.553, 5.306, 10.971], [0.488, 4.265, 10.925], [7.896, 7.128, 8.196], [5.435, 1.147, 6.96], [3.135, 2.264, 6.452], [9.962, 4.317, 7.24], [7.888, 8.332, 13.069], [4.354, 2.448, 8.854], [2.32, 7.533, 7.938], [6.473, 6.124, 6.27], [8.878, 5.3, 6.517], [1.109, 0.936, 5.433], [4.157, 8.438, 9.663], [0.96, 6.769, 8.413], [9.624, 3.639, 8.687], [4.681, 8.892, 7.163], [5.628, 5.337, 7.42], [1.815, 1.861, 9.339], [3.78, 10.468, 5.354], [8.521, 8.473, 10.331], [7.177, 4.104, 20.894], [0.94, 9.99, 9.848], [5.721, 5.829, 22.636], [6.976, 2.327, 24.217], [9.352, 5.459, 16.738], [6.211, 2.501, 20.49], [8.444, 5.831, 22.822], [5.722, 2.328, 22.635], [5.684, 0.578, 24.592], [3.201, 7.371, 19.491], [5.682, 7.584, 24.591], [1.698, 0.512, 20.93], [5.047, 0.136, 18.739], [10.453, 3.69, 16.896], [0.429, 4.08, 24.583], [9.56, 7.579, 23.11], [4.537, 0.611, 21.032], [10.024, 6.143, 18.608], [7.052, 7.74, 20.598], [3.157, 0.677, 19.502], [8.6, 0.538, 18.935], [6.978, 9.326, 24.217], [9.814, 9.317, 18.962], [3.196, 2.33, 22.831], [5.724, 9.324, 22.633], [9.559, 4.079, 23.109], [0.43, 0.579, 24.584], [9.163, 1.535, 14.456], [8.446, 9.328, 22.823], [7.151, 0.605, 20.58], [2.427, 9.352, 19.219], [4.308, 7.582, 23.121], [9.635, 7.546, 20.906], [8.126, 7.577, 24.64], [2.871, 4.079, 24.643], [4.514, 7.841, 20.979], [5.683, 4.082, 24.592], [5.199, 3.112, 18.671], [8.123, 4.079, 24.635], [1.721, 9.328, 24.217], [2.183, 5.467, 19.884], [0.429, 7.579, 24.584], [4.819, 8.054, 18.144], [7.482, 2.33, 18.708], [6.221, 5.833, 20.439], [2.23, 2.567, 15.403], [0.496, 2.197, 20.543], [0.472, 5.823, 22.627], [7.213, 9.368, 18.619], [1.722, 5.827, 24.216], [6.978, 5.829, 24.216], [1.623, 7.592, 20.792], [2.823, 1.471, 17.629], [10.146, 4.041, 20.926], [9.559, 0.58, 23.111], [3.194, 9.332, 22.831], [2.87, 0.58, 24.646], [3.194, 5.831, 22.83], [0.469, 2.327, 22.629], [8.125, 0.578, 24.638], [4.31, 0.58, 23.122], [9.693, 0.621, 20.929], [8.444, 7.636, 19.009], [0.668, 9.322, 20.474], [5.945, 9.479, 20.429], [4.31, 4.082, 23.12], [0.409, 0.724, 16.109], [3.524, 4.125, 19.275], [0.034, 1.638, 18.655], [0.471, 9.324, 22.629], [8.442, 2.328, 22.823], [1.723, 2.329, 24.215], [2.868, 7.579, 24.644], [0.346, 5.912, 20.455], [9.215, 9.405, 15.108], [8.626, 2.673, 13.062], [3.761, 1.347, 15.653], [2.269, 7.132, 17.685], [8.438, 0.718, 16.916], [5.41, 9.484, 17.235], [8.467, 7.388, 16.858], [10.035, 4.118, 13.43], [2.271, 5.812, 16.471], [4.578, 3.908, 21.036], [10.276, 9.066, 12.073], [6.476, 3.094, 17.154], [2.54, 4.224, 17.445], [6.766, 0.997, 10.829], [7.11, 1.646, 12.726], [7.426, 5.904, 18.87], [7.856, 7.998, 15.065], [9.242, 2.444, 11.205], [4.626, 5.822, 19.211], [1.096, 2.268, 16.931], [4.257, 10.109, 11.634], [7.932, 4.029, 16.481], [0.6, 5.955, 15.776], [3.957, 9.94, 16.17], [3.704, 6.271, 15.364], [6.642, 9.224, 15.8], [2.351, 2.623, 19.896]]}, "structure_after_r2SCAN": {"cell_angstrom": [10.5, 10.5, 30.0], "elements": "O O Si O O O O O O O Si O O O Si Si O O Si Si O O Si Si O O Si O Si Si O Si Si Si Si Si O Si Si O Si O Si O O O O O Si O O O O O O Si O O O O O O O Si O O Si O O O O O O Hf Hf Hf O O O Hf O O O O O Hf O O O Hf Hf Hf O O O Hf O O O O O Hf O O O O O O O Hf O O O O Hf O Hf O O Hf Hf O O O Hf O O O O O Hf O Hf Hf Hf Hf O Hf O O O Hf O Hf O Ta Sn O O Ta O O Ta O O Ta O Sn O O Ta O O Ta O O O O O O O", "tags": "101000101101001011110110100000111000111111111010111100001000001000010111221122212111221111121222212112122121221211111212211122222221111211122221111111111111111111111111111", "positions_angstrom": [[8.287, 4.845, 10.544], [10.096, 2.97, 6.278], [1.157, 9.697, 11.438], [10.276, 7.886, 8.401], [8.275, 9.634, 7.758], [0.673, 5.413, 7.519], [6.452, 2.97, 10.428], [6.567, 9.819, 5.613], [1.267, 6.461, 9.963], [1.761, 0.496, 12.208], [7.968, 6.648, 6.627], [9.136, 6.78, 12.139], [10.433, 0.871, 7.822], [6.603, 4.826, 8.619], [4.525, 5.932, 12.094], [10.237, 1.318, 6.268], [3.892, 1.368, 13.69], [7.556, 4.71, 13.25], [9.441, 0.921, 15.639], [1.866, 5.157, 10.68], [8.426, 7.992, 5.771], [2.753, 4.267, 9.66], [5.069, 6.245, 14.983], [3.906, 7.888, 8.177], [8.726, 6.706, 14.688], [9.047, 0.356, 5.643], [1.273, 0.52, 8.653], [5.052, 3.951, 6.797], [8.095, 9.594, 6.145], [8.754, 8.41, 8.709], [4.934, 5.438, 13.575], [3.847, 8.699, 11.229], [3.097, 2.708, 9.803], [2.573, 0.771, 6.113], [4.541, 2.48, 7.248], [5.128, 10.182, 6.278], [2.275, 8.539, 11.572], [8.858, 5.74, 13.373], [8.916, 8.361, 11.865], [5.668, 2.445, 16.048], [6.704, 4.518, 10.191], [4.649, 7.563, 12.034], [3.318, 0.98, 12.279], [2.944, 5.541, 11.834], [3.511, 2.258, 11.292], [2.347, 10.496, 7.549], [5.234, 5.205, 16.24], [4.578, 6.407, 8.028], [9.576, 3.866, 10.307], [6.206, 7.372, 14.949], [5.582, 5.373, 11.002], [0.506, 4.309, 10.935], [7.896, 7.128, 8.196], [5.435, 1.147, 6.96], [3.135, 2.264, 6.452], [9.962, 4.317, 7.24], [7.864, 8.844, 13.009], [4.354, 2.448, 8.854], [2.32, 7.533, 7.938], [6.473, 6.124, 6.27], [8.878, 5.3, 6.517], [1.109, 0.936, 5.433], [4.123, 8.52, 9.648], [0.96, 6.769, 8.413], [9.624, 3.639, 8.687], [4.681, 8.892, 7.163], [5.628, 5.337, 7.42], [1.803, 1.88, 9.325], [3.78, 10.468, 5.354], [8.485, 8.648, 10.298], [7.14, 5.048, 20.621], [0.956, 9.999, 9.849], [5.77, 6.768, 22.512], [7.025, 3.266, 24.094], [9.314, 6.148, 16.699], [6.182, 3.276, 20.373], [8.493, 6.77, 22.699], [5.771, 3.267, 22.512], [5.733, 1.518, 24.468], [3.218, 8.269, 19.325], [5.731, 8.523, 24.468], [1.768, 1.432, 20.79], [5.099, 0.921, 18.677], [10.416, 4.408, 16.596], [0.478, 5.019, 24.46], [9.609, 8.519, 22.987], [4.622, 1.625, 20.896], [10.025, 6.962, 18.529], [7.098, 8.581, 20.435], [3.223, 1.592, 19.362], [8.663, 1.404, 18.871], [7.027, 10.265, 24.094], [9.855, 10.16, 18.859], [3.245, 3.27, 22.708], [5.773, 10.264, 22.51], [9.608, 5.019, 22.986], [0.479, 1.518, 24.461], [9.231, 1.929, 14.37], [8.495, 10.268, 22.7], [7.209, 1.458, 20.509], [2.497, 10.249, 19.117], [4.357, 8.522, 22.998], [9.69, 8.445, 20.788], [8.174, 8.517, 24.517], [2.92, 5.019, 24.52], [4.594, 8.671, 20.821], [5.732, 5.021, 24.469], [5.096, 3.741, 18.621], [8.172, 5.019, 24.512], [1.77, 10.268, 24.094], [2.232, 6.369, 19.735], [0.478, 8.519, 24.461], [4.924, 8.856, 18.017], [7.453, 3.13, 18.621], [6.077, 6.764, 20.364], [2.248, 3.268, 15.219], [0.564, 3.118, 20.427], [0.521, 6.763, 22.504], [7.276, 10.218, 18.534], [1.771, 6.766, 24.092], [7.026, 6.769, 24.093], [1.688, 8.497, 20.675], [2.817, 2.321, 17.489], [10.183, 4.953, 20.805], [9.608, 1.52, 22.988], [3.243, 10.271, 22.708], [2.919, 1.519, 24.523], [3.244, 6.77, 22.706], [0.518, 3.267, 22.506], [8.174, 1.517, 24.515], [4.359, 1.52, 22.999], [9.759, 1.535, 20.792], [8.534, 8.508, 18.949], [0.747, 10.235, 20.371], [6.002, 10.359, 20.336], [4.359, 5.021, 22.997], [0.466, 1.328, 16.081], [3.532, 5.014, 19.055], [0.062, 2.54, 18.53], [0.52, 10.264, 22.506], [8.491, 3.268, 22.7], [1.772, 3.268, 24.092], [2.917, 8.519, 24.521], [0.421, 6.809, 20.373], [9.26, 9.877, 15.184], [8.534, 3.023, 13.043], [3.741, 2.021, 15.522], [2.324, 8.029, 17.514], [8.479, 1.38, 16.841], [5.531, 10.283, 17.153], [8.284, 8.029, 16.85], [9.918, 4.521, 13.429], [2.194, 6.682, 16.329], [4.654, 4.925, 20.89], [10.279, 9.214, 12.08], [6.384, 3.848, 17.071], [2.436, 5.099, 17.298], [6.735, 1.108, 11.013], [7.023, 1.947, 12.849], [7.458, 6.6, 18.823], [7.753, 8.582, 14.96], [9.219, 2.572, 11.275], [4.647, 6.683, 18.981], [1.072, 2.997, 16.735], [4.24, 10.242, 11.644], [7.855, 4.736, 16.433], [0.489, 6.848, 15.732], [3.99, 10.698, 16.212], [3.597, 6.958, 15.107], [6.622, 9.912, 15.602], [2.413, 3.544, 19.794]]}, "run_times": ["melt and quench of 2 cells with the learned potential PET-MAD, 64 runs (171 atoms): 2,475 to 5,397 s each on 4 vCPUs (AMD EPYC, Intel Xeon).", "r²SCAN relaxation, 128 runs (171 atoms): 139 to 2,448 s each on 16 vCPUs (AMD EPYC, Intel Xeon).", "HSE06 single point, 4 runs (171 atoms): 484 to 1,053 s each on 16 vCPUs (AMD EPYC, Intel Xeon)."]}